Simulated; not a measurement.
{"formula": "AuRh2Se4", "space_group": "Fd-3m", "property": "relaxed structure and formation energy", "method": {"name": "r²SCAN", "program": "dft", "known_error": "On compounds other than oxides and halides in our tests, it missed measured formation enthalpies by 0.06 eV per atom and volumes by 1.6% on average. Its competing phases and elements may have used any of our builds. Put on one zero, their energies agreed within 0.13 meV per atom in nine of ten, but about one magnetic run in fifty ended in another state."}, "notes": ["A learned potential took the relaxation's first steps, and DFT finished it. No distortion of lower symmetry was looked for, except any that an order of spins or orbitals brings, so the crystal may be unstable against one.", "The values with spin–orbit coupling rest on a further run, with no atom moved. All the others leave it out.", "The hull is built from a list of measured and predicted phases of these elements, in the same method. Most of those were relaxed by a learned potential and then loosely by DFT, which in a few left the potential's cell as it was.", "In our tests the cohesive energies of 22 transition metals missed by 0.4 eV per atom on average, and a compound carries its elements' errors in proportion.", "The states at the Fermi level are averaged over about 0.1 eV.", "The formation energy is relative to fcc Au, fcc Rh and trigonal Se.", "Our list of phases has no other structure of this formula, so none was compared."], "values": {"formation_energy_eV_per_atom": -0.41, "energy_above_hull_meV_per_atom": 33, "cohesive_energy_eV_per_atom": 3.9, "band_gap_eV": 0.0, "states_at_fermi_level_per_eV_per_atom": 0.62, "unenhanced_sommerfeld_coefficient_mJ_per_K2_per_mol_of_atoms": 1.47, "density_g_per_cm3": 8.17, "volume_Å3_per_atom": 20.86, "magnetic_order": "none", "formation_energy_with_spin_orbit_eV_per_atom": -0.412, "band_gap_with_spin_orbit_eV": 0.0, "states_at_fermi_level_with_spin_orbit_per_eV_per_atom": 0.58, "dimensions_of_bonding": 3, "is_polar": false, "nearest_neighbours_Å": {"Rh–Se": 2.49, "Au–Se": 2.54}, "neighbours": {"Au": "4 Se at 2.54 Å [AuSe₄ tetrahedron]", "Rh": "6 Se at 2.49 Å [RhSe₆ octahedron, angles 83 to 97°]", "Se": "3 Rh at 2.49 Å and 1 Au at 2.54 Å"}, "shortest_distances_of_other_pairs_Å": {"Rh–Rh": 3.72}, "lowest_mixture_of_other_formulas": [{"formula": "RhSe2", "space_group": "Pnma", "share_of_atoms": 0.857, "formation_energy_eV_per_atom": -0.517, "structure_is_from": "the Materials Project"}, {"formula": "Au", "share_of_atoms": 0.143}], "energy_above_that_mixture_meV_per_atom": 33}, "structure": {"origin_choice": 2, "cell": {"a": 10.532}, "sites": [["Au", "8a", 0.125, 0.125, 0.125], ["Rh", "16d", 0.5, 0.5, 0.5], ["Se", "32e", 0.2644, 0.2644, 0.2644]], "relaxed_in": "r²SCAN", "before_relaxation": {"source": "a guess, made by putting other elements into another crystal's structure, and relaxing or resizing it with learned potentials", "space_group": "Fd-3m", "origin_choice": 2, "cell": {"a": 10.547}, "sites": [["Au", "8a", 0.125, 0.125, 0.125], ["Rh", "16d", 0.5, 0.5, 0.5], ["Se", "32e", 0.2645, 0.2645, 0.2645]]}}, "notes_on_the_results": {"notes": ["Through its 4 Se, Au shares corners with 12 Rh. Through its 6 Se, Rh shares edges with 6 Rh, and corners with 6 Au.", "The relaxed crystal is itself among the listed phases, one built by analogy with a form of CuRh₂Se₄.", "No lower state came from starting with parallel spins. The first, coarse run had moments, which died in the relaxation."]}, "run_times": {"relaxation_and_ground_state": ["The learned potential PET-MAD, first guess at the structure, which DFT may not use (14 atoms): 13 s on 4 vCPUs (AMD EPYC).", "r²SCAN single point, 5 runs (14 atoms): from 11 s (5×5×5 k-mesh, light settings) to 21 s (7×7×7 k-mesh) on 4 vCPUs, summing to 88 s.", "r²SCAN relaxation, 2 runs (14 atoms, 5×5×5 k-mesh, spin-polarised, 4 steps): 8 to 10 s each on 16 vCPUs (AMD EPYC).", "r²SCAN single point with band energies (14 atoms, 6×6×6 k-mesh, bands at 47 k-points): 6 s on 16 vCPUs (AMD EPYC).", "r²SCAN single point with density of states (14 atoms, 4×4×4 k-mesh, 8×8×8 k-mesh for the density of states): 22 s on 4 vCPUs (AMD EPYC).", "r²SCAN+SOC single point with density of states (14 atoms, 4×4×4 k-mesh, 8×8×8 k-mesh for the density of states): 16 s on 16 vCPUs (AMD EPYC).", "Together these used 19 vCPU-minutes."]}}